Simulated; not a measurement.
{"formula": "MoCrFe", "space_group": "R-3m", "property": "electric field gradients and quadrupole couplings", "method": {"name": "r²SCAN", "program": "dft", "known_error": "In our tests on 74 crystals, none a known magnet or with a U, 83 quadrupole couplings lay typically 10% from the measured ones, but small ones can be far off, and in four salts with nearly degenerate d orbitals Fe's Mössbauer splittings were mostly 1.6 to 3 times too large."}, "notes": ["The gradients are for atoms at rest. Vzz is the tensor's principal value of largest size. A coupling is the size of eQVzz/h, for the isotope's tabulated quadrupole moment Q (Stone, IAEA, INDC(NDS)-0833, 2021). A site's number counts its element's sites in the structure's order.", "The gradients are those of the magnetic state, whose order, uneven filling of the orbitals or slight distortion can give a site a gradient or an asymmetry that the structure's symmetry forbids. Where it makes a site's atoms differ, the largest is given. An NQR line leaves out the hyperfine field of that order, which would split it.", "The remaining notes are on the crystal's structure and ground state.", "r²SCAN puts the magnetic metals Cr, Fe and Co too low in energy beside many of their compounds, so one that has been made can seem unstable, most of all where that element is among its competing phases.", "r²SCAN can give a metal moments that are too large, or that the real one lacks, and can choose the wrong order."], "caution": "Some of these results are doubtful; see the notes after them.", "structure": {"cell": {"a": 4.768, "c": 35.314}, "sites": [["Mo", "6c", 0, 0, 0.2366], ["Mo", "6c", 0, 0, 0.32], ["Mo", "6c", 0, 0, 0.4586], ["Cr", "3a", 0, 0, 0], ["Cr", "6c", 0, 0, 0.1101], ["Cr", "9d", 0.5, 0, 0.5], ["Fe", "18h", 0.163, 0.837, 0.611]], "relaxed_in": "r²SCAN", "starting_structure": "a calculated one from the Alexandria database"}, "values": {"sites": {"Mo1": {"Vzz_1e21_V_per_m2": -1.58, "asymmetry": 0.0, "isotope": "95Mo", "quadrupole_coupling_size_MHz": 0.84, "highest_NQR_line_MHz": 0.252}, "Mo2": {"Vzz_1e21_V_per_m2": -1.48, "asymmetry": 0.0, "isotope": "95Mo", "quadrupole_coupling_size_MHz": 0.786, "highest_NQR_line_MHz": 0.236}, "Mo3": {"Vzz_1e21_V_per_m2": 0.92, "asymmetry": 0.0, "isotope": "95Mo", "quadrupole_coupling_size_MHz": 0.487, "highest_NQR_line_MHz": 0.146}, "Cr1": {"Vzz_1e21_V_per_m2": -2.71, "asymmetry": 0.0, "Vzz_axis": "along c", "isotope": "53Cr", "quadrupole_coupling_size_MHz": 9.83, "highest_NQR_line_MHz": 4.91}, "Cr2": {"Vzz_1e21_V_per_m2": -2.69, "asymmetry": 0.0, "Vzz_axis": "along c", "isotope": "53Cr", "quadrupole_coupling_size_MHz": 9.74, "highest_NQR_line_MHz": 4.87}, "Cr3": {"Vzz_1e21_V_per_m2": -2.11, "asymmetry": 0.07, "Vzz_axis": "at 38° to its shortest bond (to Cr)", "isotope": "53Cr", "quadrupole_coupling_size_MHz": 7.66, "highest_NQR_line_MHz": 3.83}, "Fe": {"Vzz_1e21_V_per_m2": -3.21, "asymmetry": 0.17}}}, "ground_state": {"method": "r²SCAN", "program": "dft", "energy_above_hull_meV_per_atom": 230, "magnetic_order": "ferrimagnetic"}, "notes_on_the_results": {"notes": ["By Löwdin's projections, Cr1's d orbitals hold 5.12 electrons, and dxy + dx²−y² − (dxz + dyz)/2 − dz² is −0.07, with z along the axis of Vzz; Cr2's d orbitals hold 5.20 electrons, and dxy + dx²−y² − (dxz + dyz)/2 − dz² is −0.12, with z along the axis of Vzz; Cr3's d orbitals hold 5.20 electrons, and dxy + dx²−y² − (dxz + dyz)/2 − dz² is −0.15, with z along the axis of Vzz. These counts move charge from anions to cations, so they compare only between sites with like neighbours, and to about 0.03 electron. A positive imbalance makes Vzz more positive, but uneven p orbitals, which aren't counted, often outweigh it.", "At Mo1, Mo2, Mo3 and Fe, a coarser mesh of k-points may change the gradient by up to a quarter, or by 0.04 × 10²¹ V/m² where it is small."]}, "run_times": {"this_property": ["r²SCAN single point with electric field gradients, 2 runs (18 atoms, spin-polarised): 60 s (432 k-points) and 3.6 min (968 k-points) on 16 vCPUs.", "r²SCAN single point (18 atoms, 512 k-points, spin-polarised): 72 s on 16 vCPUs (AMD EPYC).", "Together these used 93 vCPU-minutes."]}}